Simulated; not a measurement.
{"subject": "A step of wet etching: the Si–N bond of Si(NH₂)₃–NHSiH₃, attacked in water by H₃PO₄, with 3 further water molecules", "context": "The cluster is a free molecule that stands for one site of silicon nitride, with no lattice to hold it. The etchant is met in hot phosphoric acid. Clusters and etchants are crossed systematically, so this needn't be a workable etch, and one step's rate isn't a film's etch rate.", "cluster_smiles": "N[Si:1](N)(N)[NH:2][SiH3]", "etchant_smiles": "[OH:3]P(O)(O)=O", "numbered_atoms": "1 is the centre, 2 leaves it, and 3 or an atom like it attacks. Protons on N, O, S and halogens are free to move, so the names are of the starting forms.", "total_charge": 0, "method": {"search": "A learned potential (OrbMol-v2), with a correction for the solvent that we fitted to DFT, searched at random for the complexes, intermediates and saddles, with protons passing directly or by way of the other molecules. It kept only paths on which the named etchant breaks the named bond, though a water may bind the centre too, and which leave the cluster's other bonds whole. So an attack by another of the molecules, on another bond or on a capping group may be faster. Most of that search ran on a quicker network that we taught to copy the potential, which then refined the lowest. All structures are closed shells, so no path by way of radicals, or of the solid's own electrons and holes, was searched.", "structures_and_vibrations": "B3LYP-D4 in PySCF, in a C-PCM continuum of water with SMD's radii (but at least 2 Å for metals), then converged the lowest candidates, followed each saddle downhill to both its ends by relaxations in short steps, and gave the vibrations, by differences of its forces. Its basis is def2-SVP on H to F, and def2-TZVP on heavier atoms without the main groups' f functions, with diffuse functions on N, chalcogens and halogens. Every structure, vibration and energy here is from DFT or beyond. ", "energies": "Final energies are single points by PySCF, in the def2-TZVPD basis with density fitting, in SMD's continuum of water at 25 °C, with SMD18's radii for Br and I and at least 2 Å for each metal. Elements past Kr have def2's scalar-relativistic core potentials, and there is no other relativity, no spin–orbit coupling and no counterpoise correction. The second continuum is C-PCM, with 1.2 times the van der Waals radii (1.32 Å for H, and at least 2.4 Å for metals) and no surface tensions. The values in a vacuum are on the same structures. There most ions with two or more negative charges don't bind their last electrons, which only the basis holds in. CCSD(T) is a composite estimate of its basis limit in a vacuum, with ωB97M-V's solvation energy added: Hartree–Fock in quadruple zeta, MP2's correlation extrapolated from triple and quadruple zeta (both by PySCF), and Psi4's DLPNO-CCSD(T) less its local MP2 in triple zeta, with its normal cut-offs, but for a tight one on pairs and looser ones on triples. The bases are jun-cc-pV(n+d)Z for H, B to F and Al to Cl, cc-pwCVnZ for the d block, and aug-cc-pwCVnZ less its highest diffuse shell for the heavier p block, with core potentials from Cu on. The d block's outer cores and the heavier p block's d shells are correlated, and other cores are frozen. On 14 small reactions of ours, the local approximation was 0.014 eV (0.6% of their mean size) from canonical CCSD(T) on average, and at most 0.04 eV (3%), and bound every complex a little too weakly.", "charges_and_bond_orders": "Charges, Wiberg's bond orders (both in intrinsic atomic orbitals) and frontier levels are ωB97M-V's in SMD. Atoms are numbered by their lines in that point's own structure, and angles are in degrees.", "free_energies": "A free energy adds to each method's energy the zero-point and thermal terms of a rigid rotor and harmonic oscillator, with Grimme's free-rotor entropy for soft modes, at 1 mol/L. Each state is the lowest arrangement that was found for it, with no symmetry number or entropy of conformers, so values are for one bond. Changes of conformer and of hydrogen bonds, the moves of protons away from an intermediate's centre or within the reactants' and products' complexes, and a metal's uptake of water are all taken to be fast.", "barriers_and_rates": "The barrier is the largest rise in free energy along the path, from the separate reactants, their complex, or any intermediate that is reached before that rise's top. B3LYP-D4, with estimated thermal terms, judges which minima off the path are so reached. But where such a minimum seemed deep enough to raise the barrier, and its way in lay within about 30 kJ/mol of that top, ωB97M-V at 25 °C settles it for all methods. Every method's barrier is along the path that is lowest by ωB97M-V, which needn't be its own lowest. Rates are Eyring's, with no tunnelling or recrossing. The continuum is that of pure water at 25 °C at every temperature, which is a rough stand-in for a hot or concentrated bath, and its own entropy is counted in the energy. Bringing molecules together costs a gas's entropy here, so a barrier from the separate reactants probably grows too fast with temperature, by roughly 15 kJ/mol in 100 K, and these rates give no reliable activation energy."}, "known_errors": "These calculations missed their check against measurements, in every method. On 31 measured rates of molecules in water, ωB97M-V's barriers are 13 kJ/mol (17%) off on average, which is over a hundredfold in rate. It orders 49 of 53 clearly different pairs of molecules' rates rightly, but its differences are about as far off as the measured ones are large. Against 19 etch rates of Si, Ge and their compounds, each taken as one site's barrier, it's 27 kJ/mol (30%) off, and orders only 16 of 21 clear pairs rightly, so it doesn't predict selectivities. Its 22 activation energies are 30 kJ/mol (51%) too low on average. No molecule tested an oxidation, fluoride's attack on Si, or any bond of Si or Ge but Si–O, and nothing tested HfO₂, ZrO₂, a low-k film or any III–V compound but AlN. For Si–N bonds, ωB97M-V's barriers are 38 kJ/mol (40%) too low on average against six etch rates of silicon nitride, and they wrongly make it faster than silica in dilute HF. In our own tests, three new searches in place of the one, with an earlier and less thorough way of following them up, moved 102 barriers by 4 kJ/mol (6%) on average, 13 of them by over 10, and by at most 26. Converging and vibrating the structures again in a triple-zeta basis on every atom moved 21 smaller cases' barriers by 1.2 kJ/mol (1.4%) on average, and by at most 4. The forces leave out the grid's response. Adding it, on a finer grid, moved 34 structures' free energies by 0.3 kJ/mol on average (0.4% of a typical barrier), and by at most 3.", "separate_reactants": {"about": "The zero of every level is the cluster alone at 1 mol/L, and the etchant together with its waters at 1 mol/L, each in the continuum.", "cluster": {"centre": "Si2", "centre's_charge": 1.74, "centre's_neighbours": [{"atoms": "Si2–N5", "group": "NH(Si), which leaves", "length_ang": 1.733, "bond_order": 0.74, "charge": -1.2, "hydrogen_bonds_accepted": 0}, {"atoms": "Si2–N1", "group": "NH₂", "length_ang": 1.723, "bond_order": 0.79, "charge": -1.05, "hydrogen_bonds_accepted": 0, "angle_from_the_leaving_atom": 103}, {"atoms": "Si2–N3", "group": "NH₂", "length_ang": 1.719, "bond_order": 0.81, "charge": -1.06, "hydrogen_bonds_accepted": 0, "angle_from_the_leaving_atom": 121}, {"atoms": "Si2–N4", "group": "NH₂", "length_ang": 1.72, "bond_order": 0.81, "charge": -1.05, "hydrogen_bonds_accepted": 0, "angle_from_the_leaving_atom": 104}], "highest_filled_eV": -9.282, "lowest_empty_eV": 0.824}, "etchant_with_its_waters": {"molecules": "H₃PO₄ + 3 H₂O", "highest_filled_eV": -11.023, "imaginary_modes_counted_as_real_per_cm": ["14i"]}}, "mechanism": "associative: the centre takes a new group, and the bond breaks afterwards", "lowest_path_found": [{"point": "the reactants' complex", "molecules": "Si₂H₁₁N₄⁺ + H₂PO₄⁻ + 3 H₂O", "free_energy_at_25_C_kJ_per_mol": {"ωB97M-V": -8.9, "PBE0-D3(BJ)": -22.7, "r²SCAN-D4": -19.6, "LC-ωPBE-D3(BJ)": -16.5, "CCSD(T)": -3.4, "ωB97M-V in C-PCM": -1.0}, "energy_without_thermal_terms_by_ωB97M-V_kJ_per_mol": -81.0, "centre": "Si2", "centre's_charge": 1.78, "centre's_neighbours": [{"atoms": "Si2–N5", "group": "NH(Si), which leaves", "length_ang": 1.688, "bond_order": 0.86, "charge": -1.19, "hydrogen_bonds_accepted": 0}, {"atoms": "Si2–N1", "group": "NH₃", "length_ang": 1.835, "bond_order": 0.56, "charge": -0.8, "hydrogen_bonds_accepted": 0, "angle_from_the_leaving_atom": 111}, {"atoms": "Si2–N3", "group": "NH₂", "length_ang": 1.728, "bond_order": 0.78, "charge": -1.01, "hydrogen_bonds_accepted": 1, "angle_from_the_leaving_atom": 109}, {"atoms": "Si2–N4", "group": "NH₂", "length_ang": 1.694, "bond_order": 0.87, "charge": -1.04, "hydrogen_bonds_accepted": 0, "angle_from_the_leaving_atom": 110}]}, {"point": "saddle 1", "what": "Between the two ends of its descents, Si2–O11 forms.", "unstable_mode_per_cm": "81i", "that_mode_mostly_changes": ["Si2–O11"], "free_energy_at_25_C_kJ_per_mol": {"ωB97M-V": 7.8, "PBE0-D3(BJ)": 4.6, "r²SCAN-D4": 4.5, "LC-ωPBE-D3(BJ)": 4.6, "CCSD(T)": 16.0, "ωB97M-V in C-PCM": 12.3}, "energy_without_thermal_terms_by_ωB97M-V_kJ_per_mol": -76.1, "centre": "Si2", "centre's_charge": 1.74, "centre's_neighbours": [{"atoms": "Si2–N5", "group": "NH(Si), which leaves", "length_ang": 1.708, "bond_order": 0.82, "charge": -1.17, "hydrogen_bonds_accepted": 0}, {"atoms": "Si2–N1", "group": "NH₂", "length_ang": 1.732, "bond_order": 0.8, "charge": -1.06, "hydrogen_bonds_accepted": 0, "angle_from_the_leaving_atom": 101}, {"atoms": "Si2–N3", "group": "NH₂", "length_ang": 1.723, "bond_order": 0.8, "charge": -0.99, "hydrogen_bonds_accepted": 1, "angle_from_the_leaving_atom": 127}, {"atoms": "Si2–N4", "group": "NH₃", "length_ang": 1.876, "bond_order": 0.51, "charge": -0.78, "hydrogen_bonds_accepted": 0, "angle_from_the_leaving_atom": 111}, {"atoms": "Si2–O11", "group": "O(P)", "length_ang": 2.31, "bond_order": 0.19, "charge": -1.02, "hydrogen_bonds_accepted": 0, "angle_from_the_leaving_atom": 76}]}, {"point": "intermediate 1", "what": "an adduct", "molecules": "Si₂H₁₃PN₄O₄ + 3 H₂O", "free_energy_at_25_C_kJ_per_mol": {"ωB97M-V": -37.1, "PBE0-D3(BJ)": -41.2, "r²SCAN-D4": -42.3, "LC-ωPBE-D3(BJ)": -43.9, "CCSD(T)": -31.9, "ωB97M-V in C-PCM": -31.0}, "energy_without_thermal_terms_by_ωB97M-V_kJ_per_mol": -113.1, "centre": "Si2", "centre's_charge": 1.71, "centre's_neighbours": [{"atoms": "Si2–N5", "group": "NH(Si), which leaves", "length_ang": 1.743, "bond_order": 0.73, "charge": -1.18, "hydrogen_bonds_accepted": 0}, {"atoms": "Si2–N1", "group": "NH₃", "length_ang": 2.021, "bond_order": 0.41, "charge": -0.77, "hydrogen_bonds_accepted": 0, "angle_from_the_leaving_atom": 89}, {"atoms": "Si2–N3", "group": "NH₂", "length_ang": 1.76, "bond_order": 0.72, "charge": -1.0, "hydrogen_bonds_accepted": 1, "angle_from_the_leaving_atom": 117}, {"atoms": "Si2–N4", "group": "NH₂", "length_ang": 1.725, "bond_order": 0.81, "charge": -1.04, "hydrogen_bonds_accepted": 0, "angle_from_the_leaving_atom": 123}, {"atoms": "Si2–O10", "group": "O(P)", "length_ang": 1.801, "bond_order": 0.48, "charge": -0.97, "hydrogen_bonds_accepted": 0, "angle_from_the_leaving_atom": 89}]}, {"point": "saddle 2", "what": "Between the two ends of its descents, H25 moves from O12 to N1 and H28 moves from O13 to O12.", "unstable_mode_per_cm": "804i", "that_mode_mostly_changes": ["O13–H28", "O12–H28"], "free_energy_at_25_C_kJ_per_mol": {"ωB97M-V": -17.3, "PBE0-D3(BJ)": -31.1, "r²SCAN-D4": -37.8, "LC-ωPBE-D3(BJ)": -28.7, "CCSD(T)": -6.9, "ωB97M-V in C-PCM": -6.5}, "energy_without_thermal_terms_by_ωB97M-V_kJ_per_mol": -89.9, "centre": "Si2", "centre's_charge": 1.72, "centre's_neighbours": [{"atoms": "Si2–N5", "group": "NH(Si), which leaves", "length_ang": 1.739, "bond_order": 0.75, "charge": -1.18, "hydrogen_bonds_accepted": 0}, {"atoms": "Si2–N1", "group": "NH₂", "length_ang": 1.782, "bond_order": 0.67, "charge": -0.96, "hydrogen_bonds_accepted": 1, "angle_from_the_leaving_atom": 116}, {"atoms": "Si2–N3", "group": "NH₂", "length_ang": 1.718, "bond_order": 0.83, "charge": -1.04, "hydrogen_bonds_accepted": 0, "angle_from_the_leaving_atom": 124}, {"atoms": "Si2–N4", "group": "NH₃", "length_ang": 2.033, "bond_order": 0.4, "charge": -0.77, "hydrogen_bonds_accepted": 0, "angle_from_the_leaving_atom": 88}, {"atoms": "Si2–O9", "group": "O(P)", "length_ang": 1.78, "bond_order": 0.5, "charge": -0.98, "hydrogen_bonds_accepted": 0, "angle_from_the_leaving_atom": 89}], "other_changing_bonds": [{"atoms": "N1–H25", "length_ang": 1.499, "bond_order": 0.27}, {"atoms": "O12–H25", "length_ang": 1.084, "bond_order": 0.58}, {"atoms": "O12–H28", "length_ang": 1.207, "bond_order": 0.43}, {"atoms": "O13–H28", "length_ang": 1.214, "bond_order": 0.42}]}, {"point": "intermediate 2", "what": "an adduct", "molecules": "Si₂H₁₃PN₄O₄ + 3 H₂O", "free_energy_at_25_C_kJ_per_mol": {"ωB97M-V": -66.6, "PBE0-D3(BJ)": -74.9, "r²SCAN-D4": -76.7, "LC-ωPBE-D3(BJ)": -75.2, "CCSD(T)": -62.6, "ωB97M-V in C-PCM": -57.9}, "energy_without_thermal_terms_by_ωB97M-V_kJ_per_mol": -159.1, "centre": "Si2", "centre's_charge": 1.74, "centre's_neighbours": [{"atoms": "Si2–N5", "group": "NH(Si), which leaves", "length_ang": 1.726, "bond_order": 0.79, "charge": -1.18, "hydrogen_bonds_accepted": 0}, {"atoms": "Si2–N1", "group": "NH₃", "length_ang": 1.972, "bond_order": 0.45, "charge": -0.77, "hydrogen_bonds_accepted": 0, "angle_from_the_leaving_atom": 93}, {"atoms": "Si2–N3", "group": "NH₂", "length_ang": 1.739, "bond_order": 0.78, "charge": -1.01, "hydrogen_bonds_accepted": 1, "angle_from_the_leaving_atom": 125}, {"atoms": "Si2–N4", "group": "NH₃", "length_ang": 1.955, "bond_order": 0.47, "charge": -0.77, "hydrogen_bonds_accepted": 0, "angle_from_the_leaving_atom": 92}, {"atoms": "Si2–O11", "group": "O(P)", "length_ang": 1.675, "bond_order": 0.64, "charge": -0.99, "hydrogen_bonds_accepted": 0, "angle_from_the_leaving_atom": 116}]}, {"point": "saddle 3", "what": "Between the two ends of its descents, H30 moves from O11 to O13 and H32 moves from O13 to N5.", "unstable_mode_per_cm": "1009i", "that_mode_mostly_changes": ["N5–H32", "O13–H32"], "free_energy_at_25_C_kJ_per_mol": {"ωB97M-V": -9.6, "PBE0-D3(BJ)": -29.2, "r²SCAN-D4": -33.5, "LC-ωPBE-D3(BJ)": -27.5, "CCSD(T)": 0.5, "ωB97M-V in C-PCM": 18.1}, "energy_without_thermal_terms_by_ωB97M-V_kJ_per_mol": -95.6, "centre": "Si2", "centre's_charge": 1.75, "centre's_neighbours": [{"atoms": "Si2–N5", "group": "NH(Si), which leaves", "length_ang": 1.818, "bond_order": 0.6, "charge": -1.06, "hydrogen_bonds_accepted": 1}, {"atoms": "Si2–N1", "group": "NH₃", "length_ang": 1.949, "bond_order": 0.47, "charge": -0.77, "hydrogen_bonds_accepted": 0, "angle_from_the_leaving_atom": 91}, {"atoms": "Si2–N3", "group": "NH₃", "length_ang": 1.968, "bond_order": 0.45, "charge": -0.76, "hydrogen_bonds_accepted": 0, "angle_from_the_leaving_atom": 90}, {"atoms": "Si2–N4", "group": "NH₂", "length_ang": 1.7, "bond_order": 0.88, "charge": -1.02, "hydrogen_bonds_accepted": 0, "angle_from_the_leaving_atom": 120}, {"atoms": "Si2–O9", "group": "O(P)", "length_ang": 1.644, "bond_order": 0.71, "charge": -0.99, "hydrogen_bonds_accepted": 0, "angle_from_the_leaving_atom": 115}], "other_changing_bonds": [{"atoms": "N5–H32", "length_ang": 1.288, "bond_order": 0.43}, {"atoms": "O11–H30", "length_ang": 1.54, "bond_order": 0.19}, {"atoms": "O13–H30", "length_ang": 1.029, "bond_order": 0.65}, {"atoms": "O13–H32", "length_ang": 1.234, "bond_order": 0.41}]}, {"point": "intermediate 3", "what": "an adduct", "molecules": "Si₂H₁₃PN₄O₄ + 3 H₂O", "free_energy_at_25_C_kJ_per_mol": {"ωB97M-V": -27.1, "PBE0-D3(BJ)": -35.9, "r²SCAN-D4": -39.5, "LC-ωPBE-D3(BJ)": -39.9, "CCSD(T)": -17.8, "ωB97M-V in C-PCM": -5.8}, "energy_without_thermal_terms_by_ωB97M-V_kJ_per_mol": -123.6, "centre": "Si2", "centre's_charge": 1.75, "centre's_neighbours": [{"atoms": "Si2–N5", "group": "NH₂(Si), which leaves", "length_ang": 1.96, "bond_order": 0.46, "charge": -0.94, "hydrogen_bonds_accepted": 0}, {"atoms": "Si2–N1", "group": "NH₃", "length_ang": 1.865, "bond_order": 0.54, "charge": -0.79, "hydrogen_bonds_accepted": 0, "angle_from_the_leaving_atom": 89}, {"atoms": "Si2–N3", "group": "NH₃", "length_ang": 1.922, "bond_order": 0.5, "charge": -0.77, "hydrogen_bonds_accepted": 0, "angle_from_the_leaving_atom": 174}, {"atoms": "Si2–N4", "group": "NH₂", "length_ang": 1.69, "bond_order": 0.9, "charge": -1.02, "hydrogen_bonds_accepted": 0, "angle_from_the_leaving_atom": 93}, {"atoms": "Si2–O11", "group": "O(P)", "length_ang": 1.643, "bond_order": 0.71, "charge": -0.99, "hydrogen_bonds_accepted": 0, "angle_from_the_leaving_atom": 86}]}, {"point": "saddle 4", "what": "Between the two ends of its descents, H26 moves from O12 to O9 and H28 moves from N1 to O12.", "unstable_mode_per_cm": "677i", "that_mode_mostly_changes": ["N1–H28", "O12–H28"], "free_energy_at_25_C_kJ_per_mol": {"ωB97M-V": -13.7, "PBE0-D3(BJ)": -29.3, "r²SCAN-D4": -35.4, "LC-ωPBE-D3(BJ)": -29.4, "CCSD(T)": -2.1, "ωB97M-V in C-PCM": 5.1}, "energy_without_thermal_terms_by_ωB97M-V_kJ_per_mol": -97.8, "centre": "Si2", "centre's_charge": 1.74, "centre's_neighbours": [{"atoms": "Si2–N5", "group": "NH₂(Si), which leaves", "length_ang": 1.988, "bond_order": 0.44, "charge": -0.93, "hydrogen_bonds_accepted": 0}, {"atoms": "Si2–N1", "group": "NH₂", "length_ang": 1.793, "bond_order": 0.66, "charge": -0.92, "hydrogen_bonds_accepted": 1, "angle_from_the_leaving_atom": 90}, {"atoms": "Si2–N3", "group": "NH₃", "length_ang": 1.937, "bond_order": 0.48, "charge": -0.77, "hydrogen_bonds_accepted": 0, "angle_from_the_leaving_atom": 175}, {"atoms": "Si2–N4", "group": "NH₂", "length_ang": 1.699, "bond_order": 0.88, "charge": -1.03, "hydrogen_bonds_accepted": 0, "angle_from_the_leaving_atom": 92}, {"atoms": "Si2–O11", "group": "O(P)", "length_ang": 1.659, "bond_order": 0.67, "charge": -0.99, "hydrogen_bonds_accepted": 0, "angle_from_the_leaving_atom": 85}], "other_changing_bonds": [{"atoms": "N1–H28", "length_ang": 1.377, "bond_order": 0.36}, {"atoms": "O9–H26", "length_ang": 1.469, "bond_order": 0.23}, {"atoms": "O12–H26", "length_ang": 1.053, "bond_order": 0.61}, {"atoms": "O12–H28", "length_ang": 1.154, "bond_order": 0.49}]}, {"point": "intermediate 4", "what": "an adduct", "molecules": "Si₂H₁₃PN₄O₄ + 3 H₂O", "free_energy_at_25_C_kJ_per_mol": {"ωB97M-V": -46.8, "PBE0-D3(BJ)": -53.3, "r²SCAN-D4": -54.8, "LC-ωPBE-D3(BJ)": -55.7, "CCSD(T)": -41.2, "ωB97M-V in C-PCM": -37.8}, "energy_without_thermal_terms_by_ωB97M-V_kJ_per_mol": -135.3, "centre": "Si2", "centre's_charge": 1.73, "centre's_neighbours": [{"atoms": "Si2–N5", "group": "NH₂(Si), which leaves", "length_ang": 1.993, "bond_order": 0.43, "charge": -0.93, "hydrogen_bonds_accepted": 0}, {"atoms": "Si2–N1", "group": "NH₂", "length_ang": 1.742, "bond_order": 0.77, "charge": -1.0, "hydrogen_bonds_accepted": 1, "angle_from_the_leaving_atom": 90}, {"atoms": "Si2–N3", "group": "NH₃", "length_ang": 1.949, "bond_order": 0.47, "charge": -0.77, "hydrogen_bonds_accepted": 0, "angle_from_the_leaving_atom": 176}, {"atoms": "Si2–N4", "group": "NH₂", "length_ang": 1.711, "bond_order": 0.84, "charge": -1.03, "hydrogen_bonds_accepted": 0, "angle_from_the_leaving_atom": 91}, {"atoms": "Si2–O11", "group": "O(P)", "length_ang": 1.671, "bond_order": 0.63, "charge": -0.99, "hydrogen_bonds_accepted": 0, "angle_from_the_leaving_atom": 87}]}, {"point": "saddle 5", "what": "Between the two ends of its descents, Si2–N5 breaks.", "unstable_mode_per_cm": "95i", "that_mode_mostly_changes": ["Si2–N5"], "free_energy_at_25_C_kJ_per_mol": {"ωB97M-V": -25.9, "PBE0-D3(BJ)": -31.0, "r²SCAN-D4": -33.5, "LC-ωPBE-D3(BJ)": -29.4, "CCSD(T)": -15.8, "ωB97M-V in C-PCM": -19.2}, "energy_without_thermal_terms_by_ωB97M-V_kJ_per_mol": -99.9, "centre": "Si2", "centre's_charge": 1.81, "centre's_neighbours": [{"atoms": "Si2–N5", "group": "NH₂(Si), which leaves", "length_ang": 2.838, "bond_order": 0.09, "charge": -1.01, "hydrogen_bonds_accepted": 0}, {"atoms": "Si2–N1", "group": "NH₂", "length_ang": 1.708, "bond_order": 0.84, "charge": -1.01, "hydrogen_bonds_accepted": 1, "angle_from_the_leaving_atom": 77}, {"atoms": "Si2–N3", "group": "NH₃", "length_ang": 1.854, "bond_order": 0.55, "charge": -0.79, "hydrogen_bonds_accepted": 0, "angle_from_the_leaving_atom": 172}, {"atoms": "Si2–N4", "group": "NH₂", "length_ang": 1.688, "bond_order": 0.87, "charge": -1.04, "hydrogen_bonds_accepted": 0, "angle_from_the_leaving_atom": 86}, {"atoms": "Si2–O11", "group": "O(P)", "length_ang": 1.634, "bond_order": 0.71, "charge": -0.98, "hydrogen_bonds_accepted": 0, "angle_from_the_leaving_atom": 77}]}, {"point": "the products' complex", "molecules": "SiH₁₀PN₃O₅ + SiH₅N + 2 H₂O", "free_energy_at_25_C_kJ_per_mol": {"ωB97M-V": -94.6, "PBE0-D3(BJ)": -95.5, "r²SCAN-D4": -102.7, "LC-ωPBE-D3(BJ)": -99.8, "CCSD(T)": -90.0, "ωB97M-V in C-PCM": -78.1}, "energy_without_thermal_terms_by_ωB97M-V_kJ_per_mol": -181.6, "centre": "Si2", "centre's_charge": 1.79, "centre's_neighbours": [{"atoms": "Si2–N5", "group": "NH₂(Si), which leaves", "length_ang": 4.416, "bond_order": 0, "charge": -1.0, "hydrogen_bonds_accepted": 1}, {"atoms": "Si2–N1", "group": "NH₃", "length_ang": 1.959, "bond_order": 0.46, "charge": -0.76, "hydrogen_bonds_accepted": 0}, {"atoms": "Si2–N3", "group": "NH₃", "length_ang": 1.958, "bond_order": 0.44, "charge": -0.76, "hydrogen_bonds_accepted": 0}, {"atoms": "Si2–N4", "group": "NH₂", "length_ang": 1.703, "bond_order": 0.86, "charge": -1.04, "hydrogen_bonds_accepted": 0}, {"atoms": "Si2–O11", "group": "O(P)", "length_ang": 1.676, "bond_order": 0.62, "charge": -1.0, "hydrogen_bonds_accepted": 0}, {"atoms": "Si2–O14", "group": "OH", "length_ang": 1.659, "bond_order": 0.72, "charge": -0.94, "hydrogen_bonds_accepted": 0}]}], "other_minima": [{"point": "intermediate 5", "what": "an adduct", "molecules": "Si₂H₁₃PN₄O₄ + 3 H₂O", "free_energy_at_25_C_kJ_per_mol": {"ωB97M-V": -41.3, "PBE0-D3(BJ)": -52.7, "r²SCAN-D4": -56.0, "LC-ωPBE-D3(BJ)": -53.8, "CCSD(T)": -34.0, "ωB97M-V in C-PCM": -19.6}, "energy_without_thermal_terms_by_ωB97M-V_kJ_per_mol": -139.6, "centre": "Si2", "centre's_charge": 1.77, "centre's_neighbours": [{"atoms": "Si2–N5", "group": "NH(Si), which leaves", "length_ang": 1.706, "bond_order": 0.85, "charge": -1.17, "hydrogen_bonds_accepted": 0}, {"atoms": "Si2–N1", "group": "NH₃", "length_ang": 1.948, "bond_order": 0.47, "charge": -0.77, "hydrogen_bonds_accepted": 0, "angle_from_the_leaving_atom": 95}, {"atoms": "Si2–N3", "group": "NH₃", "length_ang": 1.87, "bond_order": 0.54, "charge": -0.79, "hydrogen_bonds_accepted": 0, "angle_from_the_leaving_atom": 116}, {"atoms": "Si2–N4", "group": "NH₃", "length_ang": 1.93, "bond_order": 0.49, "charge": -0.78, "hydrogen_bonds_accepted": 0, "angle_from_the_leaving_atom": 93}, {"atoms": "Si2–O11", "group": "O(P)", "length_ang": 1.638, "bond_order": 0.73, "charge": -1.0, "hydrogen_bonds_accepted": 0, "angle_from_the_leaving_atom": 125}]}], "net_reaction": {"about": "That bond's reaction with the neutral reagent, between separate molecules in the continuum with no explicit water, each at 1 mol/L but for water, which is pure. The form of N[Si](N)(N)OP(=O)(O)O that is used has NH₃(Si) and O(P) in place of the named form's NH₂(Si) and OH(P), since none was found that is clearly lower by ωB97M-V. Against eight measured equilibria, ωB97M-V's net reactions are 28 kJ/mol (109%) too favourable for the four in which HF replaces a borate's OH, and 6 (47%) off on average for the rest.", "smiles": "N[Si](N)(N)N[SiH3] + O=P(O)(O)O >> N[SiH3] + N[Si](N)(N)OP(=O)(O)O", "free_energy_at_25_C_kJ_per_mol": {"ωB97M-V": -74.6, "PBE0-D3(BJ)": -76.4, "r²SCAN-D4": -79.8, "LC-ωPBE-D3(BJ)": -78.6, "CCSD(T)": -73.0, "ωB97M-V in C-PCM": -64.8}, "energy_without_thermal_terms_by_ωB97M-V_kJ_per_mol": -85.0}, "other_saddles_or_held_points": {"about": "These are the structures' own B3LYP-D4 energies, with no thermal terms, above the reactants' complex. None is on the paths above.", "list": [{"between": ["an adduct", "an adduct"], "is_a_saddle": true, "energy_kJ_per_mol": -58.7, "changing_bonds_ang": ["N–H 1.32", "O–H 1.19"]}, {"between": ["the products' complex", "an adduct"], "is_a_saddle": true, "energy_kJ_per_mol": -42.2, "changing_bonds_ang": ["Si–N 3.19"]}, {"between": ["an adduct", "an adduct"], "is_a_saddle": true, "energy_kJ_per_mol": -41.9, "changing_bonds_ang": ["O–H 1.42", "O–H 1.07", "O–H 1.23", "O–H 1.20"]}, {"between": ["intermediate 5", "intermediate 2"], "is_a_saddle": true, "energy_kJ_per_mol": -25.6, "changing_bonds_ang": ["N–H 1.21", "O–H 1.14", "O–H 1.32", "O–H 1.29"]}, {"between": ["intermediate 5", "an adduct"], "is_a_saddle": true, "energy_kJ_per_mol": -11.3, "changing_bonds_ang": ["Si–O 2.65"]}, {"between": ["intermediate 2", "an adduct"], "is_a_saddle": true, "energy_kJ_per_mol": -3.0, "changing_bonds_ang": ["Si–O 2.57", "O–H 1.03"]}, {"between": ["intermediate 2", "an adduct"], "is_a_saddle": true, "energy_kJ_per_mol": 12.9, "changing_bonds_ang": ["Si–O 2.82"]}, {"between": ["an adduct", "an adduct"], "is_a_saddle": true, "energy_kJ_per_mol": 19.3, "changing_bonds_ang": ["N–H 2.77"]}, {"between": ["an adduct", "an adduct"], "is_a_saddle": true, "energy_kJ_per_mol": 44.3, "changing_bonds_ang": ["Si–O 2.88", "O–H 1.54", "O–H 1.03"]}]}, "starts_in_the_search": 9072, "series": ["Si–NHSiH₃, with NH₂ or OH on the centre, in which what changes is the number of OH groups on the centre", "Si–NHSiH₃, with NH₂ or F on the centre, in which what changes is the number of F groups on the centre", "Si–NHSiH₃, with NH₂ or H on the centre, in which what changes is the number of H groups on the centre", "Si–NHSiH₃, with NH₂ or CH₃ on the centre, in which what changes is the number of CH₃ groups on the centre", "Si–NHSiH₃, with NH₂ or SiH₃ on the centre, in which what changes is the number of SiH₃ groups on the centre", "Si–NHSiH₃, with NH₂ or OSiH₃ on the centre, in which what changes is the number of OSiH₃ groups on the centre", "Si(NH₂)–NHSiH₃, with NH₂ or NHSiH₃ on the centre, in which what changes is the number of NHSiH₃ groups on the centre", "Si(NH₂)₃ bound to N, in which what changes is the group that leaves", "Si(NH₂)₃ bound to SiH₃ through a bridge, in which what changes is the bridge", "Si(NH₂)₃–NHSiH₃ with each etchant"], "structures_ang": {"the separate cluster": ["N -0.501 1.489 0.628", "Si 0.413 0.029 0.599", "N 2.025 0.571 0.354", "N 0.536 -1.035 1.945", "N -0.399 -0.903 -0.616", "Si -1.293 -0.331 -1.976", "H -0.137 2.301 1.121", "H -1.515 1.454 0.710", "H 2.795 -0.093 0.399", "H 2.219 1.297 -0.332", "H -0.263 -1.604 2.216", "H 1.068 -0.753 2.766", "H -0.229 -1.908 -0.598", "H -1.598 -1.494 -2.849", "H -0.539 0.672 -2.774", "H -2.581 0.309 -1.592"], "the reactants' complex": ["N 1.478 0.277 -1.783", "Si 0.399 -1.189 -1.545", "N 1.373 -2.136 -0.479", "N 0.064 -1.644 -3.143", "N -1.031 -0.770 -0.752", "Si -2.513 -0.192 -1.449", "O 1.247 0.461 3.026", "P 2.345 0.690 1.885", "O 2.816 -0.775 1.441", "O 3.508 1.378 2.519", "O 1.685 1.355 0.690", "O -2.478 1.669 2.129", "O -0.607 2.720 0.476", "O -1.036 -0.602 2.218", "H 1.064 0.975 -2.413", "H 1.635 0.747 -0.843", "H 0.868 -2.856 0.044", "H 2.196 -2.575 -0.899", "H -0.584 -2.405 -3.337", "H 0.767 -1.570 -3.876", "H -1.011 -0.786 0.278", "H -2.283 0.990 -2.320", "H -3.413 0.187 -0.335", "H -3.179 -1.231 -2.275", "H 0.393 0.033 2.716", "H 2.224 -1.236 0.769", "H 2.405 0.050 -2.166", "H -3.282 1.550 1.601", "H -1.832 2.110 1.516", "H -0.399 3.650 0.649", "H 0.250 2.232 0.608", "H -1.410 -1.279 2.800", "H -1.663 0.170 2.250"], "saddle 1": ["N -2.792 -0.018 2.320", "Si -1.370 0.245 1.367", "N -0.572 -1.270 1.560", "N -0.503 1.586 2.351", "N -2.043 0.888 -0.065", "Si -1.328 1.551 -1.497", "O 2.705 -0.532 0.371", "P 1.940 0.868 0.259", "O 2.559 1.601 -1.011", "O 2.252 1.671 1.484", "O 0.470 0.596 0.017", "O -0.692 -2.582 -0.934", "O 1.873 -2.129 -1.600", "O 2.183 0.110 -3.169", "H -2.713 -0.429 3.248", "H -3.545 0.667 2.308", "H -0.937 -1.879 2.291", "H 0.444 -1.313 1.535", "H -0.612 1.421 3.358", "H -0.938 2.499 2.165", "H -3.063 0.892 -0.068", "H -0.659 0.591 -2.407", "H -0.475 2.746 -1.297", "H -2.517 2.042 -2.264", "H 2.440 -1.186 -0.340", "H 2.418 1.095 -1.871", "H 0.515 1.696 2.159", "H -0.934 -3.510 -0.796", "H -0.734 -2.161 -0.032", "H 0.929 -2.373 -1.391", "H 2.337 -2.958 -1.789", "H 1.320 0.326 -3.555", "H 2.044 -0.753 -2.710"], "intermediate 1": ["N 0.840 -2.848 1.530", "Si 0.063 -1.123 0.819", "N -0.591 -2.026 -0.543", "N -0.833 -0.972 2.286", "N 1.682 -0.501 0.641", "Si 2.128 1.077 0.119", "O -1.456 2.121 -1.428", "P -1.880 1.057 -0.340", "O -2.491 1.937 0.819", "O -0.563 0.437 0.174", "O -2.886 0.074 -0.823", "O -0.261 1.086 -3.490", "O -0.713 3.366 2.123", "O 0.790 -1.310 -2.813", "H 1.412 -2.702 2.368", "H 1.441 -3.317 0.846", "H -1.493 -1.675 -0.871", "H -0.656 -3.039 -0.463", "H -1.291 -0.100 2.528", "H -0.692 -1.560 3.101", "H 2.464 -1.080 0.937", "H 1.735 1.407 -1.272", "H 1.625 2.178 0.988", "H 3.615 1.140 0.188", "H -0.994 1.719 -2.241", "H -1.825 2.512 1.312", "H 0.113 -3.523 1.789", "H 0.128 0.199 -3.249", "H -0.892 0.903 -4.203", "H -0.737 4.309 1.895", "H 0.156 3.058 1.810", "H 0.339 -1.605 -1.961", "H 1.723 -1.196 -2.578"], "saddle 2": ["N 0.553 0.739 1.538", "Si 1.251 -0.659 0.682", "N 2.898 -0.645 0.190", "N 1.870 -1.367 2.485", "N 0.215 -2.049 0.544", "Si -0.856 -2.391 -0.763", "O 0.186 2.391 -0.981", "P 0.543 1.164 -1.799", "O 0.665 -0.099 -0.902", "O 2.070 1.322 -2.324", "O -0.359 0.885 -2.973", "O -2.020 0.659 1.615", "O -2.308 2.244 -0.189", "O -2.993 0.981 -2.445", "H 0.595 1.591 0.970", "H 0.940 0.960 2.455", "H 3.172 -0.284 -0.718", "H 3.693 -0.846 0.787", "H 2.558 -0.755 2.935", "H 1.097 -1.472 3.150", "H 0.221 -2.750 1.281", "H -1.935 -1.389 -0.950", "H -0.186 -2.581 -2.076", "H -1.519 -3.684 -0.425", "H -0.937 0.636 1.662", "H 2.311 -2.288 2.405", "H 2.187 2.064 -2.939", "H -2.226 1.451 0.728", "H -2.337 1.034 2.452", "H -1.345 2.394 -0.468", "H -2.701 1.772 -0.980", "H -2.030 0.903 -2.695", "H -3.274 0.073 -2.255"], "intermediate 2": ["N -0.599 -1.331 -1.379", "Si -0.420 0.415 -0.482", "N 0.789 0.857 -1.650", "N -0.082 2.076 0.493", "N -2.103 0.772 -0.615", "Si -3.445 -0.002 -1.392", "O 0.502 -0.287 3.342", "P 1.098 -0.698 2.026", "O 2.277 0.338 1.700", "O 1.595 -2.113 1.897", "O 0.028 -0.457 0.876", "O -1.333 1.687 3.105", "O 3.255 -0.208 -0.716", "O 1.958 -2.683 -0.709", "H -1.275 -1.947 -0.916", "H 0.305 -1.833 -1.305", "H 2.459 0.226 -1.119", "H 0.764 0.418 -2.569", "H -0.334 2.924 -0.025", "H -0.596 2.094 1.394", "H 1.828 -2.603 0.274", "H -4.631 0.867 -1.209", "H -3.726 -1.343 -0.814", "H -3.202 -0.207 -2.844", "H -2.386 1.647 -0.174", "H -0.843 -1.309 -2.375", "H 1.012 1.845 -1.768", "H -0.669 0.965 3.265", "H 2.223 -3.600 -0.875", "H 3.030 -1.162 -0.791", "H 2.756 0.134 0.840", "H 0.910 2.162 0.737", "H -1.144 2.356 3.778"], "saddle 3": ["N -2.282 -1.046 0.303", "Si -0.495 -0.982 -0.474", "N 1.299 -0.927 -1.280", "N -0.634 -2.606 -0.958", "N 0.215 -0.571 1.149", "Si 1.185 -1.790 2.029", "O -2.171 2.283 -2.309", "P -0.894 1.933 -1.587", "O -0.944 0.315 -1.378", "O 0.379 2.222 -2.377", "O -0.821 2.524 -0.162", "O 2.659 1.762 -1.183", "O 1.258 1.715 1.080", "O -2.569 1.530 1.593", "H -2.422 -1.803 0.980", "H -2.510 -0.155 0.789", "H 1.202 -0.979 -2.299", "H 1.825 -0.060 -1.103", "H -1.466 -3.168 -0.810", "H 0.066 -3.105 -1.498", "H -0.537 -0.279 1.787", "H 1.742 -1.119 3.223", "H 2.265 -2.245 1.129", "H 0.322 -2.923 2.424", "H 1.919 -1.699 -1.016", "H 3.365 2.372 -1.439", "H -2.112 1.511 2.447", "H -2.991 -1.169 -0.427", "H 1.832 2.025 -1.699", "H 0.446 2.164 0.637", "H 1.951 1.763 0.364", "H 0.840 0.555 1.102", "H -1.920 1.952 0.962"], "intermediate 3": ["N 0.863 -0.541 1.897", "Si -0.103 0.608 0.790", "N 1.495 1.647 0.544", "N -0.910 1.875 1.563", "N -1.646 -0.592 0.941", "Si -2.967 -0.279 -0.266", "O 0.762 0.914 -3.054", "P 0.865 -0.219 -2.045", "O 2.252 -0.356 -1.417", "O 0.283 -1.541 -2.523", "O -0.122 0.227 -0.808", "O 2.259 -2.387 0.337", "O -0.430 -2.931 -0.343", "O 0.887 3.289 -1.792", "H 1.530 -0.034 2.491", "H 0.277 -1.084 2.541", "H 1.913 2.058 1.384", "H 2.201 1.058 0.073", "H -1.852 1.818 1.936", "H -0.500 2.794 1.704", "H -2.024 -0.647 1.895", "H -4.229 -0.692 0.386", "H -2.699 -1.104 -1.455", "H -2.997 1.161 -0.576", "H 1.303 2.414 -0.131", "H 2.355 -1.696 -0.378", "H 0.812 2.439 -2.311", "H 1.435 -1.250 1.356", "H 1.421 -2.841 0.107", "H -0.229 -2.475 -1.212", "H -0.907 -3.742 -0.571", "H -1.289 -1.543 0.712", "H -0.010 3.653 -1.776"], "saddle 4": ["N 0.848 -0.522 1.889", "Si -0.076 0.604 0.844", "N 1.506 1.698 0.613", "N -0.956 1.901 1.500", "N -1.649 -0.608 0.954", "Si -2.952 -0.309 -0.269", "O 0.918 0.943 -2.978", "P 0.865 -0.222 -2.006", "O 2.232 -0.518 -1.360", "O 0.197 -1.473 -2.554", "O -0.090 0.259 -0.778", "O 1.989 -2.249 0.440", "O -0.403 -3.025 -0.463", "O 0.988 3.327 -1.758", "H 1.587 -0.069 2.433", "H 0.278 -1.041 2.563", "H 1.858 2.149 1.463", "H 2.267 1.127 0.224", "H -1.903 1.834 1.860", "H -0.561 2.826 1.646", "H -2.038 -0.648 1.904", "H -4.221 -0.742 0.358", "H -2.660 -1.123 -1.459", "H -3.005 1.131 -0.576", "H 1.331 2.438 -0.094", "H 2.184 -1.598 -0.365", "H 0.934 2.463 -2.258", "H 1.495 -1.492 1.157", "H 1.197 -2.773 0.133", "H -0.252 -2.512 -1.312", "H -0.710 -3.904 -0.727", "H -1.286 -1.557 0.757", "H 0.089 3.686 -1.778"], "intermediate 4": ["N 0.693 -0.983 1.815", "Si -0.106 0.332 0.997", "N 1.434 1.490 1.287", "N -1.156 1.486 1.697", "N -1.640 -0.872 0.583", "Si -3.027 -0.232 -0.375", "O 1.343 1.721 -2.450", "P 1.070 0.341 -1.923", "O 2.456 -0.227 -1.354", "O 0.449 -0.652 -2.872", "O 0.128 0.441 -0.655", "O 1.968 -2.558 -0.161", "O 1.143 3.693 -0.615", "O -0.525 -2.703 -1.433", "H 1.444 -0.751 2.465", "H 0.117 -1.710 2.236", "H 1.585 1.743 2.268", "H 2.301 1.054 0.957", "H -0.817 2.336 2.138", "H -2.099 1.270 2.006", "H -1.997 -1.300 1.447", "H -3.879 0.534 0.558", "H -3.769 -1.395 -0.912", "H -2.516 0.612 -1.466", "H 1.336 2.371 0.746", "H 2.368 -1.150 -0.967", "H -0.232 -1.991 -2.066", "H 1.576 -2.061 0.606", "H 1.169 -2.848 -0.654", "H 1.189 3.007 -1.335", "H 0.231 4.018 -0.637", "H -1.237 -1.655 0.031", "H -1.000 -3.360 -1.962"], "saddle 5": ["N 0.639 -0.996 1.794", "Si 0.036 0.468 1.156", "N 1.458 1.595 1.537", "N -1.246 1.242 1.936", "N -1.902 -1.438 0.342", "Si -3.248 -0.644 -0.420", "O 1.040 2.117 -2.229", "P 0.902 0.679 -1.823", "O 2.346 0.167 -1.373", "O 0.269 -0.268 -2.801", "O 0.034 0.618 -0.472", "O 2.144 -2.248 -0.329", "O 0.993 3.813 -0.127", "O -0.083 -2.765 -1.869", "H 1.278 -0.917 2.586", "H -0.019 -1.754 1.964", "H 1.557 1.793 2.539", "H 2.357 1.216 1.214", "H -1.552 2.164 1.627", "H -2.033 0.697 2.279", "H -2.158 -2.041 1.127", "H -4.020 0.057 0.634", "H -4.180 -1.568 -1.128", "H -2.741 0.330 -1.412", "H 1.340 2.513 1.039", "H 2.352 -0.785 -1.036", "H 0.009 -1.874 -2.300", "H 1.684 -1.903 0.475", "H 1.405 -2.599 -0.882", "H 1.712 4.457 -0.210", "H 1.035 3.264 -0.956", "H -1.307 -1.980 -0.293", "H -0.102 -3.410 -2.591"], "the products' complex": ["N 1.620 1.362 -0.965", "Si -0.335 1.339 -1.088", "N -2.288 1.291 -1.223", "N -0.257 2.156 -2.580", "N -0.159 -1.519 2.275", "Si -1.842 -1.188 2.586", "O -0.021 -2.769 -0.619", "P 0.274 -1.603 -1.703", "O 1.770 -1.471 -1.758", "O -0.472 -1.872 -2.971", "O -0.344 -0.333 -0.970", "O 1.415 0.718 1.925", "O 3.151 -1.323 0.639", "O -0.499 2.056 0.399", "H 2.038 2.262 -1.218", "H 1.914 1.157 -0.002", "H -2.619 0.824 -2.074", "H -2.717 2.222 -1.207", "H -1.068 2.397 -3.142", "H 1.742 1.038 2.779", "H 0.175 1.788 1.062", "H -2.367 -0.372 1.469", "H -2.691 -2.406 2.711", "H -1.931 -0.428 3.857", "H 0.028 -1.973 1.374", "H 2.042 0.631 -1.552", "H -2.684 0.774 -0.433", "H 0.822 -0.067 2.130", "H -0.947 -3.062 -0.613", "H 0.319 -2.054 3.003", "H 2.654 -1.389 -0.211", "H 0.608 2.454 -3.021", "H 2.669 -0.641 1.143"], "intermediate 5": ["N -1.146 -0.723 -1.593", "Si -0.377 0.460 -0.251", "N 1.049 0.717 -1.433", "N 0.616 1.485 1.048", "N -1.641 1.603 -0.335", "Si -3.112 1.724 -1.259", "O 0.014 -1.561 3.120", "P 0.648 -1.688 1.744", "O 2.007 -0.991 1.637", "O 0.643 -3.097 1.174", "O -0.346 -0.842 0.743", "O -0.871 0.951 3.490", "O 3.037 -1.116 -0.775", "O 0.840 -2.831 -1.525", "H -0.486 -1.525 -1.707", "H -1.321 -0.343 -2.530", "H 1.444 1.663 -1.368", "H 1.852 0.056 -1.244", "H 1.471 0.961 1.296", "H 0.881 2.440 0.783", "H 0.735 -3.014 -0.552", "H -4.024 0.584 -0.985", "H -2.833 1.724 -2.718", "H -3.766 2.994 -0.872", "H -1.531 2.400 0.294", "H -2.023 -1.145 -1.270", "H 0.804 0.588 -2.422", "H -0.547 0.008 3.430", "H 1.684 -2.343 -1.555", "H 3.968 -0.854 -0.808", "H 2.764 -1.112 0.194", "H 0.074 1.534 1.933", "H -0.507 1.293 4.319"]}, "run_times": ["search by a learned potential (OrbMol-v2) plus a model of solvation (33 atoms): 1,139 s on 32 vCPUs (AMD EPYC).", "convergence of saddles, with the descents to their ends, by B3LYP-D4 in C-PCM water, in PySCF, 14 runs (33 atoms): 450 to 2,088 s each on 16 vCPUs (AMD EPYC, Intel Xeon).", "relaxation of the lowest candidates by B3LYP-D4 in C-PCM water, in PySCF, 8 runs (33 atoms): 66 to 773 s each on 16 vCPUs (AMD EPYC, Intel Xeon).", "vibrations by B3LYP-D4 in C-PCM water, in PySCF, 12 runs (33 atoms): 866 to 1,241 s each on 32 vCPUs (AMD EPYC, Intel Xeon).", "search by a learned potential (OrbMol-v2) plus a model of solvation, 3 runs (16 to 17 atoms): 112 to 428 s each on 16 vCPUs (AMD EPYC, Intel Xeon).", "relaxation of the lowest candidates by B3LYP-D4 in C-PCM water, in PySCF, 4 runs (7 to 17 atoms): 19 to 276 s each on 4 vCPUs (AMD EPYC, Intel Xeon).", "vibrations by B3LYP-D4 in C-PCM water, in PySCF, 3 runs (16 to 17 atoms): 174 to 262 s each on 16 vCPUs (AMD EPYC, Intel Xeon).", "search by a learned potential (OrbMol-v2) plus a model of solvation, 2 runs (7 to 8 atoms): 22 to 161 s each on 4 vCPUs (AMD EPYC).", "vibrations by B3LYP-D4 in C-PCM water, in PySCF, 2 runs (7 to 8 atoms): 32 to 79 s each on 4 vCPUs (AMD EPYC).", "relaxation of the lowest candidates by B3LYP-D4 in C-PCM water, in PySCF (17 atoms): 192 s on 8 vCPUs (Intel Xeon).", "def2-TZVPD single points in PySCF, in four functionals in SMD water, and in ωB97M-V also in C-PCM and a vacuum, 12 runs (33 atoms): 832 to 1,305 s each on 8 vCPUs (AMD EPYC, Intel Xeon).", "def2-TZVPD single points in PySCF, in four functionals in SMD water, and in ωB97M-V also in C-PCM and a vacuum, 5 runs (7 to 17 atoms): 45 to 296 s each on 4 vCPUs (AMD EPYC)."]}